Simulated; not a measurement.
{"formula": "InSb", "space_group": "F-43m", "property": "a dopant's or impurity's charge states, levels and formation energy", "of": {"defect": "Hf on In's site"}, "series": ["Guests on In's site in InSb (F-43m)", "Hf on In's site in different crystals"], "results": {"r²SCAN+rVV10": {"method": {"name": "r²SCAN+rVV10 supercell at one k-point, searched from several starting structures in PBEsol, corrected for its size, and set against HSE06's band edges, with the energies of the states that are stable or nearly so from a larger supercell of 128 atoms at four k-points", "program": "VASP 6.6.1 for the supercells and the alignment of the band edges, and our DFT code for the host's permittivities, gap in HSE06 and competing phases, with our own scripts for the search, the relaxations and the size correction", "known_error": "As it's run here, against 33 measured levels of 4d and 5d metals on a site (21 in Si or Ge), this method was 0.18 eV off on average, or 14% of the gap (35% at worst), and mostly too high, where guessing mid-gap is 26% off. Any that it didn't find in the gap (5) count as at its edge. That passed our mark. As it's run here, 16 levels of single donors were 0.12 eV from measured ones on average, or 39% of their mean depth. It gave no value for 4 more, which may be the harder ones. For impurities of all sorts it missed our pass mark in Ge, since it lacked over a fifth of the levels and it often mistook the change from one guest to another: 29 levels were 24% of the gap off on average, and mostly too high. The tests of the method as it's run here weren't blind: the calculation, and our rules for which values count, were refined after results on those cases had been seen, though nothing was fitted to them. With earlier builds and no larger supercell, a blind test missed our pass mark on 20 donors, whose depths were 0.15 eV from measured ones on average (75% of the mean depth). Formation energies were checked only for 8 interstitial 3d metals in Si, and were 0.43 eV (16%) from measured ones on average, and mostly too low.", "formation_energies": "They are VASP's, all lowered by 0.02 eV, which is our DFT code's difference from it on single points at a charge of +1, each with its own elements. That is because VASP's PAW files here are lighter."}, "values": {"host_band_gap_in_HSE06_eV": 0.36, "stable_charges": [1, 0], "transition_levels": [{"charges": "+1/0", "rests_on": "a hydrogen-like model with r²SCAN's band mass", "above_valence_band_eV": 0.36, "below_conduction_band_eV": 0.0, "kind": "shallow donor"}], "formation_energy_with_fermi_level_at_valence_band_top_eV": {"+1": 1.38, "0": 1.74}, "formation_energy_with_fermi_level_in_mid_gap_eV": 1.56, "growth_for_these_energies": {"favours_the_defect": "most", "chemical_potentials_from_elements_at_0_K_eV": {"Hf": -0.89, "In": 0.0}, "in_equilibrium_with": ["solid HfSb from the Materials Project"]}}, "bader_charges": {"method": "Bader's partition of r²SCAN+rVV10's density in our DFT code, on VASP's structures and spins, in units of e. They are usually much smaller than formal charges.", "by_the_cell's_charge": {"+1": {"guest": 1.62, "atom_that_it_replaces": 0.53, "nearest_neighbours": [{"element": "Sb", "count": 4, "mean_charge": -0.79, "in_the_perfect_crystal": -0.53}]}}}, "second_code": {"method": "Our DFT code repeated the stable states in r²SCAN+rVV10 as single points on VASP's structures and spins, with its own PAW files and its own energies of the elements. It then searched each for a lower electronic state, with the spin free and the atoms held. The structures, the band edges, any change in a larger supercell and any hydrogen-like estimate are taken from the first calculation, so those aren't checked.", "formation_energy_from_the_elements_in_mid_gap": {"VASP_eV": 0.69, "dft_eV": 0.67, "difference_as_percent": -3.3}, "search_by_charge": {"+1": "It found no state more than 0.05 eV lower."}}}, "HSE06": {"method": {"name": "HSE06 supercell at one k-point, with the atoms relaxed from where r²SCAN+rVV10 left them after a search in PBEsol, and corrected for its size, with r²SCAN+rVV10's changes of energy in a larger supercell of 128 atoms at four k-points", "program": "Our DFT code, after the semilocal runs in VASP 6.6.1, with our own scripts for the search, the relaxations and the size correction", "known_error": "As it's run here, against 33 measured levels of 4d and 5d metals on a site (21 in Si or Ge), this method was 0.12 eV off on average, or 10% of the gap (32% at worst), and mostly too high, where guessing mid-gap is 26% off. Any that it didn't find in the gap (6) count as at its edge. That passed our mark. As it's run here, 19 levels of single donors were 0.10 eV from measured ones on average, or 32% of their mean depth. It gave no value for 1 more, which may be the harder ones. For impurities of all sorts it missed our pass mark in Ge, since it lacked over a fifth of the levels and it often mistook the change from one guest to another: 30 levels were 24% of the gap off on average, and mostly too high. The tests of the method as it's run here weren't blind: the calculation, and our rules for which values count, were refined after results on those cases had been seen, though nothing was fitted to them. With an earlier build of VASP, no larger supercell and the atoms held, a blind test missed our pass mark on 20 donors, whose depths were 0.13 eV from measured ones on average (59% of the mean depth)."}, "values": {"host_band_gap_eV": 0.36, "stable_charges": [1, 0], "transition_levels": [{"charges": "+1/0", "rests_on": "a hydrogen-like model with r²SCAN's band mass", "above_valence_band_eV": 0.36, "below_conduction_band_eV": 0.0, "kind": "shallow donor"}]}}, "DD-RSH-CAM": {"method": {"name": "DD-RSH-CAM supercell at one k-point, with the atoms relaxed from where r²SCAN+rVV10 left them after a search in PBEsol, and corrected for its size, with r²SCAN+rVV10's changes of energy in a larger supercell of 128 atoms at four k-points", "program": "Our DFT code, after the semilocal runs in VASP 6.6.1, with our own scripts for the search, the relaxations and the size correction", "known_error": "As it's run here, against 31 measured levels of 4d and 5d metals on a site (21 in Si or Ge), this method was 0.17 eV off on average, or 13% of the gap (32% at worst), and mostly too high, where guessing mid-gap is 25% off. Any that it didn't find in the gap (6) count as at its edge. That passed our mark. It gave no value for 2 more. As it's run here, 20 levels of single donors were 0.15 eV from measured ones on average, or 50% of their mean depth, and mostly too deep. For impurities of all sorts it missed our pass mark in Ge, since it lacked over a fifth of the levels and it often mistook the change from one guest to another: 30 levels were 23% of the gap off on average, and mostly too high. The tests of the method as it's run here weren't blind: the calculation, and our rules for which values count, were refined after results on those cases had been seen, though nothing was fitted to them. With an earlier build of VASP, no larger supercell and the atoms held, a blind test missed our pass mark on 17 donors, whose depths were 0.19 eV from measured ones on average (79% of the mean depth)."}, "values": {"host_band_gap_eV": 0.44, "stable_charges": [1, 0], "transition_levels": [{"charges": "+1/0", "rests_on": "a hydrogen-like model with r²SCAN's band mass", "above_valence_band_eV": 0.44, "below_conduction_band_eV": 0.0, "kind": "shallow donor"}]}}}, "agreement": "The functionals r²SCAN+rVV10, HSE06 and DD-RSH-CAM agree that this defect can turn positive (a donor level), and that it is stable at a charge of +1 and 0. A level counts here however deep it is, and needn't dope the crystal. The one level that can be compared is (+1/0): r²SCAN+rVV10, HSE06 and DD-RSH-CAM make it shallow by the same hydrogen-like model, and differ by under 1% of the gap. These results aren't independent: the hybrids start from r²SCAN+rVV10's structures and spins, or from each other's, and try no other charge, and r²SCAN+rVV10 takes HSE06's band edges.", "formation_energy_from_the_elements_in_mid_gap": {"about": "The guest comes from its element at 0 K, and any atom that it replaces returns to its own, so no compound limits their chemical potentials. The Fermi level is in the middle of HSE06's gap, and each method has its own lowest charge there. The elements have r²SCAN's structures and magnetic orders in each method, but for weak moments and moves worth under 0.05 eV, and any change that r²SCAN found in a larger supercell is added in each. Unless it's noted otherwise, the r²SCAN and rev-vdW-DF2 values are VASP's, shifted by our DFT code's difference from it on single points in r²SCAN. The HSE06 value comes from the same code and supercells as its levels, with no dispersion forces. The rev-vdW-DF2 value comes from single points in VASP on r²SCAN's structures and spins, at each charge within 0.5 eV of the lowest in r²SCAN. HSE06's and rev-vdW-DF2's formation energies haven't been checked against measurements. HSE06's value rests on elemental Hf, and a hybrid is poorly suited to a metal with partly filled d bands.", "r²SCAN+rVV10": {"program": "VASP, shifted towards our DFT code", "charge": 1, "energy_eV": 0.67}, "HSE06": {"program": "our DFT code", "charge": 1, "energy_eV": 0.73, "by_charge_with_fermi_level_at_valence_band_top_eV": {"+1": 0.55}}, "rev-vdW-DF2": {"program": "VASP, shifted towards our DFT code", "charge": 1, "energy_eV": 0.67}, "agreement": {"on_the_sign": "they agree", "spread_eV": 0.06, "spread_as_percent_of_the_mean_size": 9}}, "explaining_quantities": {"about": "These are for the first supercell, and the charges that came out stable, except those whose energy is only an estimate. Each functional relaxes from the last one's structure, and stops once it's predicted to gain under 8 meV more (16 in r²SCAN, after its first step), so distances may be a few hundredths of an Å off its own minimum, or still the last one's. One k-point can split bonds that should be equal, by as much as 6% for a soft centre in a narrow gap, and so a splitting of that size doesn't show a real distortion. A guest's move off its site may be false too. Orbitals are Kohn–Sham ones at the supercell's one k-point, which misses the band edges, and count from that functional's own valence-band top with no correction for the cell's charge, so they aren't transition levels. The nearest atoms needn't all be bonded.", "host_band_edges_on_r²SCAN+rVV10's_structure_with_the_mean_potentials_aligned": {"r²SCAN+rVV10": {"valence_band_top_eV": 0.0, "conduction_band_bottom_eV": 0.11}, "HSE06": {"valence_band_top_eV": -0.2, "conduction_band_bottom_eV": 0.16}}, "host_static_permittivity_in_HSE06_principal_values": [16.0, 16.0, 16.0], "r²SCAN+rVV10": {"moments_and_shares": "within VASP's atomic spheres", "nearest_atoms_of_the_replaced_atom_Å": {"Sb": [2.82, 2.82, 2.82, 2.82]}, "by_charge": {"+1": {"no_atom_moved_in_this_functional": true, "nearest_atoms_Å": {"Sb": [2.78, 2.79, 2.8, 2.8]}, "guest_off_its_site_Å": 0.12, "largest_move_of_a_host_atom_Å": 0.13, "the_cell's_moment_μB": 0, "highest_filled_orbital": {"eV": -0.23, "percent_on_the_guest": 4}, "lowest_empty_orbital": {"eV": 0.81, "percent_on_the_guest": 61}}}}, "HSE06": {"moments_and_shares": "Hirshfeld's and Voronoi's, in our DFT code", "nearest_atoms_of_the_replaced_atom_Å": {"Sb": [2.82, 2.82, 2.82, 2.82]}, "by_charge": {"+1": {"nearest_atoms_Å": {"Sb": [2.82, 2.82, 2.83, 2.83]}, "guest_off_its_site_Å": 0.1, "largest_move_of_a_host_atom_Å": 0.08, "the_cell's_moment_μB": 0, "highest_filled_orbital": {"eV": -0.28, "percent_on_the_guest": 3}, "lowest_empty_orbital": {"eV": 1.19, "percent_on_the_guest": 46}}}}, "DD-RSH-CAM": {"moments_and_shares": "Hirshfeld's and Voronoi's, in our DFT code", "nearest_atoms_of_the_replaced_atom_Å": {"Sb": [2.82, 2.82, 2.82, 2.82]}, "by_charge": {"+1": {"nearest_atoms_Å": {"Sb": [2.82, 2.82, 2.82, 2.82]}, "guest_off_its_site_Å": 0.11, "largest_move_of_a_host_atom_Å": 0.09, "the_cell's_moment_μB": 0, "highest_filled_orbital": {"eV": -0.26, "percent_on_the_guest": 3}, "lowest_empty_orbital": {"eV": 1.17, "percent_on_the_guest": 46}}}}}, "structure": {"host": {"relaxed_in": "r²SCAN+rVV10", "relaxed_by": "our DFT code", "cell": {"a": 6.521}, "sites": [["In", "4a", 0, 0, 0], ["Sb", "4c", 0.25, 0.25, 0.25]], "starting_structure": "a measured one from the Crystallography Open Database"}, "defect_in_r²SCAN+rVV10": {"supercell_vectors_Å": [[9.781, 0.0, -9.781], [0.0, 9.781, -9.781], [9.781, 9.781, 0.0]], "the_16_nearest_atoms_from_the_guest_by_charge_Å": {"+1": [["Sb", 1.56, 1.69, 1.56], ["Sb", -1.56, 1.72, -1.55], ["Sb", -1.64, -1.52, 1.67], ["Sb", 1.68, -1.52, -1.64], ["In", -3.27, -3.16, -0.01], ["In", 0.01, -3.17, -3.27], ["In", 3.3, -3.16, 0.05], ["In", 0.04, -3.16, 3.31], ["In", -3.25, 0.13, -3.25], ["In", 3.28, 0.14, 3.28], ["In", -3.27, 0.17, 3.3], ["In", 3.3, 0.17, -3.27], ["In", 0.04, 3.38, -3.25], ["In", -3.26, 3.38, 0.04], ["In", -0.01, 3.38, 3.27], ["In", 3.27, 3.38, 0.0]]}}}, "notes": {"on all the methods": ["Charges from +1 to −3 were calculated, in a supercell of 54 atoms whose images lie 13.8 Å apart. There, at one mean-value k-point, away from Γ, VASP relaxed 29 defect structures with PBEsol, and then, with r²SCAN+rVV10, the best at each charge that the defect held. A relaxation stops, often at its first step in the second functional, once it is predicted to gain under 4 meV more in the first or 8 meV in the second (16 after its first step), and that gain is counted. One that runs out of steps may have up to 50 meV left. The size correction (after Kumagai and Oba) uses a static permittivity of 16.0, from our DFT code's perturbation theory with HSE06. That permittivity may not be converged. Of the structures in PBEsol, 8 began from random distortions, at charges of +1 and 0. Where PBEsol left other forms near the best there, the lowest few were relaxed in r²SCAN+rVV10 too. Last, one in PBEsol began from the best structure of a nearby charge. That stage found no clearly lower state that is counted. Afterwards the best structure was relaxed again in r²SCAN+rVV10 with another net moment: 3 μB at −2. Such starting structures were picked by the spins that the search, a hybrid or a second code had found in a first pass, by close d orbitals, or by the next charge's new spin. That gave a lower state, in the first supercell by 0.04 eV at −2 (from 1 to 3 μB).", "With so narrow a gap in r²SCAN the bands are far from parabolic, so the band mass is rough, and so is a shallow level's depth.", "Only the nearest neighbours are listed, so longer bonds may be left out.", "Every value leaves out spin–orbit coupling. It is strong in the 5d shell of Hf, so any level or spin that involves that shell is less sure.", "The host was relaxed with its symmetry kept. On a coarser k-mesh that both codes took, VASP's gap with the supercell's PAW files differs from our DFT code's in HSE06 by +0.021 eV (+5.8%), and in DD-RSH-CAM by +0.098 eV (+22.5%). The conduction-band bottom is set by our DFT code's gap, so depths below it from VASP's cells would change by as much against VASP's own.", "DD-RSH-CAM's share of exact exchange comes from the electronic permittivity in HSE06, since r²SCAN nearly closes the gap, and wasn't made self-consistent. Fitted to the screening in the random-phase approximation on r²SCAN's bands, its inverse range is 1.12 Å⁻¹.", "Spin–orbit coupling closes the host's gap in r²SCAN, or nearly does, and may invert its bands, so that gap's change may understate how far the edges move.", "The search can still miss a lower structure. In 91 settled defects of a random sample, twelve further random starting structures at each charge that they held lowered the least energy at some Fermi level by over 0.1 eV in 11, in r²SCAN's first supercell. The median of those falls was 0.4 eV (17% of the gap), and the largest 1.9 eV. Counting unstable charges too, 27 of 424 states fell by over 0.1 eV. This record's values include no such further random structures.", "To scale any error here, 0.1 eV is 28% of this crystal's gap in HSE06. The tests and other runs of ours that the methods' notes cite mostly used earlier builds of the programs."], "on r²SCAN+rVV10": ["Aligned by the mean electrostatic potential, HSE06's valence-band top lies 0.20 eV below r²SCAN+rVV10's, and its conduction-band bottom 0.05 eV above r²SCAN+rVV10's, whose gap is 0.11 eV with the supercell's settings. Spin–orbit coupling is left out, and may narrow that gap by up to a few tenths of an eV. Unless it is said below, a deep level stays put while those edges move, so its depth changes by that edge's shift.", "With r²SCAN+rVV10, VASP also relaxed the states that are stable or nearly so in a larger supercell, of 128 atoms whose images lie 18.4 Å apart, and corrected them likewise. That changed their energies by +0.02 eV at +1. In that cell they and the perfect crystal were last relaxed with four k-points in place of one, which by itself changed their energies by up to 0.01 eV. The results include those changes, while the structures are the first cell's. Any other charge takes the change of the nearest one that was repeated. Counting from the valence-band top, the first cell alone gave (+1/0) shallow, under 0.01 eV from the conduction-band bottom by a hydrogen-like model.", "The level (+1/0) is shallow: no deeper state of its electron was found by a search that began in PBEsol, and a hydrogen-like model with a calculated band mass of 0.045 free-electron masses binds it by under 0.01 eV.", "At a charge of +1, it has 4 Sb at 2.79 Å, where In had 4 Sb at 2.82 Å.", "Where Hf has a partly filled d or f shell, its levels are less sure, since r²SCAN misplaces such a shell.", "With the Fermi level at the valence-band top, the formation energy is 3.40 eV at a charge of −1, 4.93 eV at −2 and 6.55 eV at −3. By these runs those charges are never stable, and in a larger cell the defect may not keep them.", "The chemical potentials rest on energies at 0 K in r²SCAN+rVV10, by our DFT code, of the elements, the host and any competing phases, each relaxed within its symmetry and searched for lower magnetic states in small cells. Those phases were picked from lists of known and predicted crystals by earlier calculations and learned potentials' estimates, so one may have been missed. Unmeasured cells that seem to be only the host with a little of the guest weren't counted.", "The formation energy depends only on the difference between the two chemical potentials, and other pairs may give the same."], "on HSE06": ["Our DFT code then relaxed the perfect cell and six of the defect's structures in HSE06, on the same lattice but without dispersion forces. The perfect cell's atoms hardly moved. The valence-band top is the perfect cell's highest level, moved by HSE06's step from its k-point to the true top, and the gap of 0.4 eV is HSE06's by our DFT code. Spin–orbit coupling is left out, and may narrow that gap by up to a few tenths of an eV.", "At each structure's end our DFT code searched for a lower electronic state, with the net spin free. The atoms were held in that search, so it can miss a state that is lower only once they have moved. For the states that count it found none more than 0.03 eV lower.", "With r²SCAN+rVV10, VASP also relaxed the states that are stable or nearly so in a larger supercell, of 128 atoms whose images lie 18.4 Å apart, and corrected them likewise. That changed their energies by +0.02 eV at +1. In that cell they and the perfect crystal were last relaxed with four k-points in place of one, which by itself changed their energies by up to 0.01 eV. HSE06 wasn't run in that cell, and its energies at those charges are given the same changes. Any other charge takes the change of the nearest one that was repeated.", "As the Fermi level rises through the gap, the defect's charge goes from +1 to 0. (+1/0) is shallow: no deeper state of its electron was found, and a hydrogen-like model with a calculated band mass of 0.045 free-electron masses binds it by under 0.01 eV. No negative state was found to be stable in the gap.", "Counting from the valence-band top, the study from r²SCAN+rVV10's energies, in the same gap, has (+1/0) shallow, under 0.01 eV from the conduction-band bottom by a hydrogen-like model.", "At a charge of +1, it has 4 Sb at 2.83 Å, where In had 4 Sb at 2.82 Å.", "The defect's own relaxation in HSE06 gained 0.01 eV at +1, 0.01 eV at 0, 0.01 eV at −1, 0.00 eV at −2 and 0.01 eV at −3.", "Where Hf has a partly filled d or f shell, its levels are less sure, since its starting structures and spins come from semilocal functionals, and a hybrid too can misplace such a shell.", "A shallow level's depth isn't the hybrid's own, since the model takes the mass and permittivity that the study in r²SCAN used."], "on DD-RSH-CAM": ["Our DFT code then relaxed the perfect cell and six of the defect's structures in DD-RSH-CAM, on the same lattice but without dispersion forces. The perfect cell's atoms hardly moved. The valence-band top is the perfect cell's highest level, moved by DD-RSH-CAM's step from its k-point to the true top, and the gap of 0.4 eV is DD-RSH-CAM's by our DFT code. Spin–orbit coupling is left out, and may narrow that gap by up to a few tenths of an eV. DD-RSH-CAM's share of exact exchange falls from 100% at short range to 7% at long range, which is the inverse of the crystal's electronic permittivity, and is half way between at 0.4 Å.", "At each structure's end our DFT code searched for a lower electronic state, with the net spin free. The atoms were held in that search, so it can miss a state that is lower only once they have moved. For the states that count it found none more than 0.03 eV lower.", "With r²SCAN+rVV10, VASP also relaxed the states that are stable or nearly so in a larger supercell, of 128 atoms whose images lie 18.4 Å apart, and corrected them likewise. That changed their energies by +0.02 eV at +1. In that cell they and the perfect crystal were last relaxed with four k-points in place of one, which by itself changed their energies by up to 0.01 eV. DD-RSH-CAM wasn't run in that cell, and its energies at those charges are given the same changes. Any other charge takes the change of the nearest one that was repeated.", "As the Fermi level rises through the gap, the defect's charge goes from +1 to 0. (+1/0) is shallow: no deeper state of its electron was found, and a hydrogen-like model with a calculated band mass of 0.045 free-electron masses binds it by under 0.01 eV. No negative state was found to be stable in the gap.", "Counting from the valence-band top, the study from r²SCAN+rVV10's energies, in HSE06's gap of 0.4 eV, has (+1/0) shallow, under 0.01 eV from the conduction-band bottom by a hydrogen-like model.", "At a charge of +1, it has 4 Sb at 2.82 Å, where In had 4 Sb at 2.82 Å.", "The defect's own relaxation in DD-RSH-CAM gained 0.01 eV at +1, 0.00 eV at 0, 0.01 eV at −1, 0.00 eV at −2 and 0.00 eV at −3.", "Where Hf has a partly filled d or f shell, its levels are less sure, since its starting structures and spins come from semilocal functionals, and a hybrid too can misplace such a shell.", "A shallow level's depth isn't the hybrid's own, since the model takes the mass and permittivity that the study in r²SCAN used."]}, "run_times": ["HSE06 single point, with a search for lower states, in our DFT code (54 atoms): 195 s on 8 vCPUs (AMD EPYC).", "HSE06 relaxation, with a search for lower states, in our DFT code, 7 runs (54 atoms): 96 to 2,552 s each on 8 vCPUs (AMD EPYC, Intel Xeon).", "HSE06 band edges of the host in our DFT code (2 atoms): 6 s on 16 vCPUs (AMD EPYC).", "DD-RSH-CAM single point, with a search for lower states, in our DFT code (54 atoms): 255 s on 8 vCPUs (AMD EPYC).", "DD-RSH-CAM relaxation, with a search for lower states, in our DFT code, 7 runs (54 atoms): 141 to 3,110 s each on 8 vCPUs (AMD EPYC, Intel Xeon).", "DD-RSH-CAM band edges of the host in our DFT code (2 atoms): 6 s on 16 vCPUs (AMD EPYC).", "HSE06 single point of a reference in our DFT code, 2 runs (1 to 2 atoms): 15 to 21 s each on 8 vCPUs (AMD EPYC).", "r²SCAN+rVV10 single point, with a search for lower states, in our DFT code, 2 runs (54 atoms): 46 to 167 s each on 8 vCPUs (AMD EPYC, Intel Xeon).", "r²SCAN+rVV10 single point of a reference in our DFT code, 2 runs (1 to 2 atoms): 3 to 5 s each on 8 vCPUs (AMD EPYC)."]}